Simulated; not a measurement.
{"formula": "ZrTiC", "space_group": "C2/m", "property": "relaxed structure and formation energy", "method": {"name": "r²SCAN", "program": "dft", "known_error": "On alloys and other crystals with few anions or none in our tests, it missed measured formation enthalpies by 0.05 eV per atom and volumes by 1.5% on average. Its competing phases and elements may have used one too. Put on one zero, their energies agreed within 0.13 meV per atom in nine of ten, but about one magnetic run in fifty ended in another state."}, "notes": ["The hull is built from a list of measured and predicted phases of these elements, in the same method. Most of those were relaxed by a learned potential and then loosely by DFT, which in a few left the potential's cell as it was.", "In our tests the cohesive energies of 22 transition metals missed by 0.4 eV per atom on average, and a compound carries its elements' errors in proportion.", "The states at the Fermi level are averaged over about 0.1 eV.", "Our list of phases has no other structure of this formula, so none was compared."], "values": {"formation_energy_eV_per_atom": -0.699, "energy_above_hull_meV_per_atom": 49, "cohesive_energy_eV_per_atom": 6.7, "band_gap_eV": 0.0, "states_at_fermi_level_per_eV_per_atom": 0.64, "unenhanced_sommerfeld_coefficient_mJ_per_K2_per_mol_of_atoms": 1.52, "density_g_per_cm3": 5.49, "volume_Å3_per_atom": 15.24, "magnetic_order": "none", "dimensions_of_bonding": 3, "is_polar": false, "nearest_neighbours_Å": {"Ti–C": 2.12, "Zr–C": 2.29}, "neighbours": {"Zr": "3 C at 2.29 Å, 7 Ti at 3.02 to 3.28 Å and 5 Zr (2 at 3.16, 2 at 3.22 and 1 at 3.27 Å)", "Ti": "3 C (1 at 2.12 and 2 at 2.13 Å), 5 Ti (2 at 2.89, 2 at 3.22 and 1 at 3.43 Å) and 7 Zr at 3.02 to 3.28 Å", "C": "3 Ti (1 at 2.12 and 2 at 2.13 Å) and 3 Zr at 2.29 Å [CTi₃Zr₃ octahedron, angles 86 to 98°]"}, "lowest_mixture_of_other_formulas": [{"formula": "Ti3C2", "space_group": "Fddd", "share_of_atoms": 0.556, "formation_energy_eV_per_atom": -0.903, "structure_is_from": "Alexandria"}, {"formula": "Zr2C", "space_group": "Fd-3m", "share_of_atoms": 0.333, "formation_energy_eV_per_atom": -0.741, "structure_is_by_analogy": true}, {"formula": "Zr", "share_of_atoms": 0.111}], "energy_above_that_mixture_meV_per_atom": 49}, "structure": {"cell": {"a": 10.421, "b": 3.22, "c": 5.555, "beta": 101.15}, "sites": [["Zr", "4i", 0.1264, 0, 0.3657], ["Ti", "4i", 0.3596, 0, 0.1176], ["C", "4i", 0.2445, 0, 0.7587]], "relaxed_in": "r²SCAN", "before_relaxation": {"source": "a calculated one from the Alexandria database", "space_group": "C2/m", "cell": {"a": 10.44, "b": 3.227, "c": 5.566, "beta": 101.05}, "sites": [["Zr", "4i", 0.1256, 0, 0.3664], ["Ti", "4i", 0.36, 0, 0.1178], ["C", "4i", 0.2448, 0, 0.7591]]}}, "notes_on_the_results": {"notes": ["DFT reaches this structure both by itself and after a learned potential has taken the relaxation's first steps. No distortion of lower symmetry was looked for, except any that an order of spins or orbitals brings, so the crystal may be unstable against one.", "The formation energy is relative to ω-Zr (lower in r²SCAN than its usual form), ω-Ti (lower in r²SCAN than its usual form) and graphite.", "No lower state came from starting with parallel or opposed spins."]}, "run_times": {"relaxation_and_ground_state": ["The learned potential PET-MAD, first guess at the structure, which DFT may not use (6 atoms): 11 s on 4 vCPUs (Intel Xeon).", "r²SCAN single point, 9 runs (6 atoms): from 9 s (432 k-points, light settings) to 27 s (432 k-points, spin-polarised, light settings) on 4 vCPUs (AMD EPYC), summing to 2.1 min.", "r²SCAN single point, 4 runs (12 atoms, 216 k-points, spin-polarised, light settings): 10 to 12 s each on 16 vCPUs (AMD EPYC), summing to 46 s.", "r²SCAN relaxation, 3 runs (6 atoms, 432 k-points): from 5 s (2 steps) to 42 s (spin-polarised, 10 steps) on 16 vCPUs, summing to 72 s.", "r²SCAN relaxation (6 atoms, 160 k-points, 3 steps): 8 s on 4 vCPUs (AMD EPYC).", "r²SCAN single point with band energies (6 atoms, 560 k-points, bands at 642 k-points): 10 s on 16 vCPUs (AMD EPYC).", "Together these used 44 vCPU-minutes."]}}